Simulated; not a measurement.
{"formula": "Mg2Co5CuB2", "space_group": "Pbam", "property": "magnetocrystalline anisotropy and orbital moments", "method": {"name": "r²SCAN with spin–orbit coupling, in the projected form, by second variation, summed by tetrahedra, without the spins' canting", "program": "dft", "known_error": "On 20 ferromagnetic metals in our tests, given their measured structures and orders, it had the measured easy direction for 16 and the anisotropy constant within a factor of two for 10, but another order can reverse its sign. r²SCAN has no unique form for spins that can tilt. On 60 random magnets with small cells, in the DFT code but with smearing, older PAW data and coarser k-meshes, the spin–orbit part in its multicollinear form, which we trust less, differed from the projected form's by a median of 21%, and had the other sign for 6."}, "notes": ["These values belong to the calculated collinear order, which may well not be the real one, and another order would have others.", "The remaining notes are on the crystal's structure and ground state.", "r²SCAN puts the magnetic metals Cr, Fe and Co too low in energy beside many of their compounds, so one that has been made can seem unstable, most of all where that element is among its competing phases.", "r²SCAN can give a metal moments that are too large, or that the real one lacks, and can choose the wrong order."], "caution": "Some of these results are doubtful; see the notes after them.", "structure": {"cell": {"a": 8.447, "b": 8.925, "c": 2.841}, "sites": [["Mg", "4g", 0.2064, 0.1459, 0], ["Co", "2b", 0, 0, 0.5], ["Co", "4h", 0.0343, 0.725, 0.5], ["Co", "4h", 0.2173, 0.3974, 0.5], ["Cu", "2c", 0, 0.5, 0], ["B", "4g", 0.115, 0.8703, 0]], "relaxed_in": "r²SCAN", "starting_structure": "a calculated one from the Alexandria database"}, "values": {"anisotropy_constant_MJ_per_m3": 0.061, "anisotropy_energy_meV_per_magnetic_atom": 0.0082, "easy_axis": "b", "hard_axis": "c", "direction_is_clear_of_the_k_point_error": true, "orbital_moments_μB": {"spins along b": {"Co1": 0.03, "Co2": 0.058, "Co3": 0.035, "Cu": 0.002, "B": 0.001}, "spins along a": {"Co1": 0.021, "Co2": 0.043, "Co3": 0.05, "Cu": 0.004, "B": -0.003}}}, "ground_state": {"method": "r²SCAN", "program": "dft", "energy_above_hull_meV_per_atom": 103, "magnetic_order": "antiferromagnetic"}, "notes_on_the_results": {"notes": ["In the calculated order, spins are parallel out to 2.47 Å, and opposed in all of the Co1–Co3 pairs at 2.56 Å and in all of the Co2–Co3 pairs at 2.60 Å. An element's sites are numbered as they come in the structure. The real crystal's pattern can be another.", "Spin–orbit coupling is added to the collinear state by second variation. In r²SCAN the spin moments within atomic spheres are Co1 ±0.83, Co2 ±1.17, Co3 ±1.06 μB.", "The easiest direction is b. Spins along a cost 0.0082 meV per magnetic atom more, and along c, the hardest, 0.0096. The barrier between the first two is K = 0.061 MJ/m³, to within about 0.017 from the k-points and how they are summed.", "In meV per magnetic atom, the energy along a less that along b is made of −0.0010 from spin–orbit coupling in second variation with smearing, −0.0005 from removing the smearing and +0.0097 from the dipolar fields between the atoms (without a sample's shape). Half the change in each element's spin–orbit energy is Mg −0.0006, Co +0.0071, Cu −0.0077, B −0.0001. That splits what two elements cause together equally between them, and would add up to the first part if second order were exact.", "Orbital moments are means over a site's atoms, projected on orthogonalised (Löwdin) atomic orbitals, in second variation, and positive where parallel to the atom's spin.", "The elements' parts nearly cancel, so second variation may be far off a self-consistent result.", "The dipolar part is summed over the spin density of the run without spin–orbit coupling. It leaves out each atom's field on itself, taking an atom to be all the points that lie nearest to it. With touching spheres as the atoms, it would be +0.0092 meV per magnetic atom, in place of +0.0097.", "In its projected form, r²SCAN sees the spin density only along the direction that is being tested, so a tilt of the spins away from that direction has no exchange field. Symmetry lets the spins cant when they lie along some of these directions. The projected form leaves out the energy of that canting, which can exceed the whole anisotropy, and reverse its sign.", "The finest k-mesh has 1,296 points. The directions' energies are summed on it by tetrahedra, which have no smearing but converge more slowly with the k-mesh. The density, the spin and orbital moments and the elements' shares have a Gaussian smearing of 0.1 eV. The PAW data and the cutoff, of 561 eV, are the defaults of the DFT code.", "The anisotropy is for 0 K, and includes the dipolar energy. We haven't tested the orbital moments against measurements. The anisotropy belongs to the distorted crystal, and can be quite different in space group P4/mbm, with which the relaxation began.", "The remaining notes are on the crystal's structure and ground state.", "The crystal's relaxation began in space group P4/mbm with 20 atoms in the primitive cell, and didn't keep that symmetry.", "Against the structure on which the magnetic orders were first compared, the lowest one's relaxation strains the crystal by up to 3.9% and shifts atoms by up to 0.37 Å."]}, "run_times": {"this_property": ["r²SCAN single point (20 atoms, 162 k-points, spin-polarised): 49 s on 8 vCPUs (Intel Xeon).", "NumPy and SciPy, dipolar sum over the spin density: 9 s on 8 vCPUs (Intel Xeon).", "r²SCAN single point with force-theorem magnetic anisotropy, continued from the converged state (20 atoms, 162 k-points, 1,296-point k-mesh for the non-self-consistent bands, spin-polarised): 7.5 min on 8 vCPUs (Intel Xeon).", "Together these used 68 vCPU-minutes."]}}